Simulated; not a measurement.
{"formula": "Hf2Ni3PdAl2", "space_group": "P3m1", "property": "relaxed structure and formation energy", "method": {"name": "r²SCAN", "program": "dft", "known_error": "On alloys and other crystals with few anions or none in our tests, it missed measured formation enthalpies by 0.05 eV per atom and volumes by 1.5% on average. Its competing phases and elements may have used any of our builds. Put on one zero, their energies agreed within 0.13 meV per atom in nine of ten, but about one magnetic run in fifty ended in another state."}, "notes": ["A learned potential took the relaxation's first steps, and DFT finished it. No distortion of lower symmetry was looked for, except any that an order of spins or orbitals brings, so the crystal may be unstable against one.", "The values with spin–orbit coupling rest on a further run, with no atom moved. All the others leave it out.", "The hull is built from a list of measured and predicted phases of these elements, in the same method. Most of those were relaxed by a learned potential and then loosely by DFT, which in a few left the potential's cell as it was.", "In our tests the cohesive energies of 22 transition metals missed by 0.4 eV per atom on average, and a compound carries its elements' errors in proportion.", "The states at the Fermi level are averaged over about 0.1 eV.", "A label such as Hf1 counts that element's sites, in the structure's order.", "Our list of phases has no other structure of this formula, so none was compared."], "values": {"formation_energy_eV_per_atom": -0.685, "energy_above_hull_meV_per_atom": 17, "cohesive_energy_eV_per_atom": 5.43, "band_gap_eV": 0.0, "states_at_fermi_level_per_eV_per_atom": 0.61, "unenhanced_sommerfeld_coefficient_mJ_per_K2_per_mol_of_atoms": 1.43, "density_g_per_cm3": 9.67, "volume_Å3_per_atom": 14.88, "magnetic_order": "none", "formation_energy_with_spin_orbit_eV_per_atom": -0.687, "band_gap_with_spin_orbit_eV": 0.0, "states_at_fermi_level_with_spin_orbit_per_eV_per_atom": 0.61, "dimensions_of_bonding": 3, "is_polar": true, "nearest_neighbours_Å": {"Ni–Al": 2.44, "Pd–Al": 2.52, "Hf–Ni": 2.62}, "neighbours": {"Hf1": "5 Ni (1 at 2.64, 3 at 2.71 and 1 at 2.88 Å), 3 Pd at 2.76 Å and 6 Al (3 at 3.09 and 3 at 3.29 Å)", "Hf2": "7 Ni (1 at 2.62, 3 at 2.70 and 3 at 2.73 Å), 1 Pd at 2.83 Å and 6 Al at 3.07 Å", "Ni1": "3 Al at 2.46 Å, 4 Hf (1 at 2.64 and 3 at 2.70 Å) and 4 Ni (1 at 2.65 and 3 at 2.72 Å)", "Ni2": "3 Al at 2.44 Å, 1 Ni at 2.65 Å, 4 Hf (3 at 2.73 and 1 at 2.88 Å) and 3 Pd at 2.79 Å", "Ni3": "3 Al at 2.46 Å, 4 Hf (1 at 2.62 and 3 at 2.71 Å), 3 Ni at 2.72 Å and 1 Pd at 2.72 Å", "Pd": "3 Al at 2.52 Å, 4 Ni (1 at 2.72 and 3 at 2.79 Å) and 4 Hf (3 at 2.76 and 1 at 2.83 Å)", "Al1": "6 Ni at 2.46 Å and 6 Hf (3 at 3.07 and 3 at 3.09 Å)", "Al2": "3 Ni at 2.44 Å, 3 Pd at 2.52 Å and 6 Hf (3 at 3.07 and 3 at 3.29 Å)"}, "shortest_distances_of_other_pairs_Å": {"Al–Al": 3.91}, "lowest_mixture_of_other_formulas": [{"formula": "Ni2HfAl", "space_group": "P6_3/mmc", "share_of_atoms": 0.625, "formation_energy_eV_per_atom": -0.653, "structure_is_from": "Alexandria"}, {"formula": "HfNiAl", "space_group": "P-62m", "share_of_atoms": 0.188, "formation_energy_eV_per_atom": -0.674, "structure_is_from": "the Materials Project"}, {"formula": "HfPd3", "space_group": "P6_3/mmc", "share_of_atoms": 0.125, "formation_energy_eV_per_atom": -0.881, "structure_is_from": "the Materials Project"}, {"formula": "PdAl", "space_group": "P2_13", "share_of_atoms": 0.062, "formation_energy_eV_per_atom": -0.926, "structure_is_from": "the Materials Project"}], "energy_above_that_mixture_meV_per_atom": 17}, "structure": {"cell": {"a": 4.101, "c": 8.173}, "sites": [["Hf", "1a", 0, 0, 0], ["Hf", "1b", "1/3", "2/3", 0.4815], ["Ni", "1a", 0, 0, 0.3229], ["Ni", "1a", 0, 0, 0.6477], ["Ni", "1b", "1/3", "2/3", 0.1603], ["Pd", "1b", "1/3", "2/3", 0.8272], ["Al", "1c", "2/3", "1/3", 0.2426], ["Al", "1c", "2/3", "1/3", 0.7211]], "relaxed_in": "r²SCAN", "before_relaxation": {"source": "a calculated one from the Open Quantum Materials Database", "space_group": "P3m1", "cell": {"a": 4.137, "c": 8.16}, "sites": [["Hf", "1a", 0, 0, 0], ["Hf", "1b", "1/3", "2/3", 0.4831], ["Ni", "1a", 0, 0, 0.3246], ["Ni", "1a", 0, 0, 0.6476], ["Ni", "1b", "1/3", "2/3", 0.1608], ["Pd", "1b", "1/3", "2/3", 0.8296], ["Al", "1c", "2/3", "1/3", 0.2423], ["Al", "1c", "2/3", "1/3", 0.7231]]}}, "notes_on_the_results": {"notes": ["The formation energy is relative to hcp Hf, ferromagnetic fcc Ni, fcc Pd (ferromagnetic in r²SCAN, unlike the real metal; the moments lower that metal by about 10 meV per Pd atom) and fcc Al.", "No lower state came from starting with parallel or opposed spins."]}, "run_times": {"relaxation_and_ground_state": ["The learned potential PET-OMat, first guess at the structure, which DFT may not use (8 atoms): 9 s on 4 vCPUs (Intel Xeon).", "r²SCAN single point, 11 runs (8 atoms): from 12 s (375 k-points, light settings) to 28 s (375 k-points, spin-polarised, light settings) on 4 vCPUs (Intel Xeon), summing to 3.9 min.", "r²SCAN single point, 2 runs (16 atoms, spin-polarised, light settings): 19 s (225 k-points) and 47 s (288 k-points) on 16 vCPUs (Intel Xeon).", "r²SCAN relaxation, 2 runs (8 atoms): 6 s (405 k-points, 5 steps) and 16 s (882 k-points, 4 steps) on 16 vCPUs (Intel Xeon).", "r²SCAN single point with band energies (8 atoms, 450 k-points, bands at 202 k-points): 21 s on 16 vCPUs (Intel Xeon).", "r²SCAN single point with density of states (8 atoms, 196 k-points, 1,568-point k-mesh for the density of states): 26 s on 4 vCPUs (Intel Xeon).", "r²SCAN+SOC single point with density of states (8 atoms, 196 k-points, 1,568-point k-mesh for the density of states): 34 s on 16 vCPUs (Intel Xeon).", "Together these used 56 vCPU-minutes."]}}